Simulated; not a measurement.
{"material": "amorphous Zr₀.₉Al₀.₁O₁.₉₅ on GaN", "family": "amorphous insulators on GaN and silicon carbide", "design": {"channel": "GaN", "host": "Zr", "guest": "Al", "share": 0.1, "nitrogen": 0}, "what": "one periodic stack of amorphous Zr₀.₉Al₀.₁O₁.₉₅ and GaN(0001), with two interfaces", "formula": "Al4Ga120Zr33H18N120O81", "method": "Quenched from the melt with the learned potential PET-MAD, and partly relaxed in r²SCAN with the channel's inner planes held. The barriers use this stack's line-up, HSE06 edges for the channel, and dielectric-dependent PBE0 edges for the vibrating glass. The channel is two mirrored halves, whose backs are capped with hydrogen and face each other across a gap.", "check_against_measurements": {"summary": "Barriers for holes were compared with 18 photoemission values from three groups, mostly of simple oxides on GaN. A change of insulator within one group's values was 0.63 eV off, against 1.03 eV for predicting no change, but among the metal oxides alone it was hardly better than predicting no change. Barriers for electrons failed the same check (1.6 eV off, no better than no change), and oxynitrides, the interface's own dipole and the other properties are unchecked.", "properties": {"barrier for holes": {"bar": "missed, with an error in a change of 0.63 eV, where 0.5 was allowed and predicting no change gives 1.03", "least_change_taken_as_resolved": "0.65 eV"}}, "failed": {"barrier for electrons": "an error in a change of 1.63 eV, against a bar of 0.50 and 1.60 for predicting no change"}}, "known_limit": "Against 12 measured cases on GaN and SiC, ten of this method's conduction edges were within about 0.8 eV, as often high as low. MgO's was about 3 eV too low, and that of an oxide of Al and Ti 1.5 eV too high. So a change in the barrier for electrons between insulators was no better than predicting none.", "caveats": ["By our own rule, a cell is partly crystallised if its cations' strongest Bragg peak is over half a perfect crystal's. Glassy ones have 0.15 to 0.4 of it, and some lie between.", "The hybrid's gaps of these glasses can miss those of real films by about 2 eV either way. Silica's is 9.9 eV against a measured 8.9 (Afanas'ev and Stesmans, 2000), and MgO's barriers on GaN are 2.3 eV for holes and 0.1 for electrons, against a measured 1.2 and 2.8 (Supardan and colleagues, 2019)."], "against_photoemission": "This very pair wasn't compared. In the check's ZrO₂ on GaN, the insulator's conduction edge over the channel's valence edge is 0.32 eV below one group's measured value, and the barrier for holes is 0.75 eV above one group's measured value. This design may miss by another amount.", "quench_ps": 13.8, "partly_crystallised": false, "strongest_bragg_peak_of_the_cations": 0.228, "barriers_ev": {"electrons": 1.472, "holes": 1.019}, "r2scan_gap_at_one_k_point_ev": 2.407, "largest_force_left_ev_angstrom": 0.104, "structure_from_learned_potential": {"lattice_angstrom": [[9.567, 5.524, 0.0], [-9.567, 5.524, 0.0], [0.0, 0.0, 45.36]], "sites_fractional": [["Ga", 0.012, 0.5064, 0.6201], ["Ga", 0.1674, 0.8379, 0.6169], ["Ga", 0.0017, 0.0043, 0.6204], ["Ga", 0.1717, 0.3357, 0.6179], ["Ga", 0.3397, 0.6777, 0.6198], ["Ga", 0.3366, 0.1697, 0.6179], ["Ga", 0.5026, 0.5023, 0.6212], ["Ga", 0.6726, 0.8458, 0.621], ["Ga", 0.5003, 0.005, 0.6157], ["Ga", 0.674, 0.3436, 0.6181], ["Ga", 0.8361, 0.669, 0.6127], ["Ga", 0.8396, 0.1727, 0.6153], ["N", 0.171, 0.6716, 0.6044], ["N", 0.334, 0.0041, 0.6029], ["N", 0.1676, 0.1676, 0.6044], ["N", 0.3381, 0.5072, 0.6059], ["N", 0.5056, 0.8386, 0.6042], ["N", 0.5047, 0.3389, 0.6044], ["N", 0.6685, 0.6724, 0.6067], ["N", 0.8376, 0.0046, 0.6037], ["N", 0.6708, 0.1743, 0.6042], ["N", 0.8469, 0.5076, 0.6036], ["N", 0.0, 0.8379, 0.6039], ["N", 0.0074, 0.3406, 0.6039], ["Ga", 0.1671, 0.6666, 0.5615], ["Ga", 0.3334, 0.0009, 0.5606], ["Ga", 0.1663, 0.1663, 0.5615], ["Ga", 0.3341, 0.5013, 0.5622], ["Ga", 0.5006, 0.8332, 0.5614], ["Ga", 0.5003, 0.3342, 0.5616], ["Ga", 0.665, 0.6673, 0.5617], ["Ga", 0.8339, 0.9997, 0.5613], ["Ga", 0.667, 0.1678, 0.561], ["Ga", 0.8356, 0.4998, 0.5606], ["Ga", 0.0012, 0.8355, 0.5607], ["Ga", 0.0017, 0.335, 0.561], ["N", 0.0, 0.5, 0.5472], ["N", 0.1667, 0.8333, 0.5472], ["N", 0.0, 0.0, 0.5472], ["N", 0.1667, 0.3333, 0.5472], ["N", 0.3333, 0.6667, 0.5472], ["N", 0.3333, 0.1667, 0.5472], ["N", 0.5, 0.5, 0.5472], ["N", 0.6667, 0.8333, 0.5472], ["N", 0.5, 0.0, 0.5472], ["N", 0.6667, 0.3333, 0.5472], ["N", 0.8333, 0.6667, 0.5472], ["N", 0.8333, 0.1667, 0.5472], ["Ga", 0.0, 0.5, 0.504], ["Ga", 0.1667, 0.8333, 0.504], ["Ga", 0.0, 0.0, 0.504], ["Ga", 0.1667, 0.3333, 0.504], ["Ga", 0.3333, 0.6667, 0.504], ["Ga", 0.3333, 0.1667, 0.504], ["Ga", 0.5, 0.5, 0.504], ["Ga", 0.6667, 0.8333, 0.504], ["Ga", 0.5, 0.0, 0.504], ["Ga", 0.6667, 0.3333, 0.504], ["Ga", 0.8333, 0.6667, 0.504], ["Ga", 0.8333, 0.1667, 0.504], ["N", 0.1667, 0.6667, 0.4899], ["N", 0.3333, 1.0, 0.4899], ["N", 0.1667, 0.1667, 0.4899], ["N", 0.3333, 0.5, 0.4899], ["N", 0.5, 0.8333, 0.4899], ["N", 0.5, 0.3333, 0.4899], ["N", 0.6667, 0.6667, 0.4899], ["N", 0.8333, 1.0, 0.4899], ["N", 0.6667, 0.1667, 0.4899], ["N", 0.8333, 0.5, 0.4899], ["N", 0.0, 0.8333, 0.4899], ["N", 1.0, 0.3333, 0.4899], ["Ga", 0.1667, 0.6667, 0.4468], ["Ga", 0.3333, 1.0, 0.4468], ["Ga", 0.1667, 0.1667, 0.4468], ["Ga", 0.3333, 0.5, 0.4468], ["Ga", 0.5, 0.8333, 0.4468], ["Ga", 0.5, 0.3333, 0.4468], ["Ga", 0.6667, 0.6667, 0.4468], ["Ga", 0.8333, 1.0, 0.4468], ["Ga", 0.6667, 0.1667, 0.4468], ["Ga", 0.8333, 0.5, 0.4468], ["Ga", 0.0, 0.8333, 0.4468], ["Ga", 1.0, 0.3333, 0.4468], ["N", 0.0, 0.5, 0.4327], ["N", 0.1667, 0.8333, 0.4327], ["N", 0.0, 0.0, 0.4327], ["N", 0.1667, 0.3333, 0.4327], ["N", 0.3333, 0.6667, 0.4327], ["N", 0.3333, 0.1667, 0.4327], ["N", 0.5, 0.5, 0.4327], ["N", 0.6667, 0.8333, 0.4327], ["N", 0.5, 0.0, 0.4327], ["N", 0.6667, 0.3333, 0.4327], ["N", 0.8333, 0.6667, 0.4327], ["N", 0.8333, 0.1667, 0.4327], ["Ga", 0.0, 0.5, 0.3895], ["Ga", 0.1667, 0.8333, 0.3895], ["Ga", 0.0, 0.0, 0.3895], ["Ga", 0.1667, 0.3333, 0.3895], ["Ga", 0.3333, 0.6667, 0.3895], ["Ga", 0.3333, 0.1667, 0.3895], ["Ga", 0.5, 0.5, 0.3895], ["Ga", 0.6667, 0.8333, 0.3895], ["Ga", 0.5, 0.0, 0.3895], ["Ga", 0.6667, 0.3333, 0.3895], ["Ga", 0.8333, 0.6667, 0.3895], ["Ga", 0.8333, 0.1667, 0.3895], ["N", 0.1667, 0.6667, 0.3754], ["N", 0.3333, 1.0, 0.3754], ["N", 0.1667, 0.1667, 0.3754], ["N", 0.3333, 0.5, 0.3754], ["N", 0.5, 0.8333, 0.3754], ["N", 0.5, 0.3333, 0.3754], ["N", 0.6667, 0.6667, 0.3754], ["N", 0.8333, 1.0, 0.3754], ["N", 0.6667, 0.1667, 0.3754], ["N", 0.8333, 0.5, 0.3754], ["N", 0.0, 0.8333, 0.3754], ["N", 1.0, 0.3333, 0.3754], ["H", 0.3333, 1.0, 0.3529], ["H", 0.1667, 0.1667, 0.3529], ["H", 0.3333, 0.5, 0.3529], ["H", 0.5, 0.8333, 0.3529], ["H", 0.6667, 0.6667, 0.3529], ["H", 0.6667, 0.1667, 0.3529], ["H", 0.8333, 0.5, 0.3529], ["H", 0.0, 0.8333, 0.3529], ["H", 1.0, 0.3333, 0.3529], ["Ga", 0.0045, 0.4976, 0.9997], ["Ga", 0.1689, 0.8336, 0.0017], ["Ga", 0.0013, 0.9951, 0.9996], ["Ga", 0.1732, 0.332, 0.0015], ["Ga", 0.3353, 0.6705, 0.0009], ["Ga", 0.3338, 0.1628, 0.9999], ["Ga", 0.5039, 0.5038, 1.0], ["Ga", 0.6685, 0.8346, 0.9982], ["Ga", 0.5046, 0.0032, 0.0017], ["Ga", 0.6667, 0.3351, 0.0011], ["Ga", 0.8361, 0.6663, 0.9989], ["Ga", 0.8327, 0.1692, 0.0009], ["N", 0.1678, 0.6662, 0.0146], ["N", 0.3359, 0.9989, 0.0151], ["N", 0.166, 0.1612, 0.0145], ["N", 0.3377, 0.5045, 0.0144], ["N", 0.5046, 0.8358, 0.0144], ["N", 0.4985, 0.3342, 0.0139], ["N", 0.6721, 0.6709, 0.0139], ["N", 0.8351, 0.0007, 0.013], ["N", 0.6682, 0.1704, 0.0153], ["N", 0.8374, 0.5001, 0.0136], ["N", 0.0009, 0.8309, 0.0144], ["N", 0.0033, 0.3302, 0.0146], ["Ga", 0.1668, 0.6664, 0.0574], ["Ga", 0.3336, 0.0, 0.0576], ["Ga", 0.1663, 0.1654, 0.0572], ["Ga", 0.3344, 0.5009, 0.0573], ["Ga", 0.5012, 0.8336, 0.0572], ["Ga", 0.4995, 0.3334, 0.057], ["Ga", 0.6679, 0.6678, 0.0568], ["Ga", 0.8334, 0.9997, 0.0565], ["Ga", 0.667, 0.1673, 0.0578], ["Ga", 0.8343, 0.5005, 0.0568], ["Ga", 0.9997, 0.8329, 0.0572], ["Ga", 0.0004, 0.3329, 0.0573], ["N", 0.0, 0.5, 0.0714], ["N", 0.1667, 0.8333, 0.0714], ["N", 0.0, 0.0, 0.0714], ["N", 0.1667, 0.3333, 0.0714], ["N", 0.3333, 0.6667, 0.0714], ["N", 0.3333, 0.1667, 0.0714], ["N", 0.5, 0.5, 0.0714], ["N", 0.6667, 0.8333, 0.0714], ["N", 0.5, 0.0, 0.0714], ["N", 0.6667, 0.3333, 0.0714], ["N", 0.8333, 0.6667, 0.0714], ["N", 0.8333, 0.1667, 0.0714], ["Ga", 0.0, 0.5, 0.1145], ["Ga", 0.1667, 0.8333, 0.1145], ["Ga", 0.0, 0.0, 0.1145], ["Ga", 0.1667, 0.3333, 0.1145], ["Ga", 0.3333, 0.6667, 0.1145], ["Ga", 0.3333, 0.1667, 0.1145], ["Ga", 0.5, 0.5, 0.1145], ["Ga", 0.6667, 0.8333, 0.1145], ["Ga", 0.5, 0.0, 0.1145], ["Ga", 0.6667, 0.3333, 0.1145], ["Ga", 0.8333, 0.6667, 0.1145], ["Ga", 0.8333, 0.1667, 0.1145], ["N", 0.1667, 0.6667, 0.1286], ["N", 0.3333, 1.0, 0.1286], ["N", 0.1667, 0.1667, 0.1286], ["N", 0.3333, 0.5, 0.1286], ["N", 0.5, 0.8333, 0.1286], ["N", 0.5, 0.3333, 0.1286], ["N", 0.6667, 0.6667, 0.1286], ["N", 0.8333, 1.0, 0.1286], ["N", 0.6667, 0.1667, 0.1286], ["N", 0.8333, 0.5, 0.1286], ["N", 0.0, 0.8333, 0.1286], ["N", 1.0, 0.3333, 0.1286], ["Ga", 0.1667, 0.6667, 0.1718], ["Ga", 0.3333, 1.0, 0.1718], ["Ga", 0.1667, 0.1667, 0.1718], ["Ga", 0.3333, 0.5, 0.1718], ["Ga", 0.5, 0.8333, 0.1718], ["Ga", 0.5, 0.3333, 0.1718], ["Ga", 0.6667, 0.6667, 0.1718], ["Ga", 0.8333, 1.0, 0.1718], ["Ga", 0.6667, 0.1667, 0.1718], ["Ga", 0.8333, 0.5, 0.1718], ["Ga", 0.0, 0.8333, 0.1718], ["Ga", 1.0, 0.3333, 0.1718], ["N", 0.0, 0.5, 0.1859], ["N", 0.1667, 0.8333, 0.1859], ["N", 0.0, 0.0, 0.1859], ["N", 0.1667, 0.3333, 0.1859], ["N", 0.3333, 0.6667, 0.1859], ["N", 0.3333, 0.1667, 0.1859], ["N", 0.5, 0.5, 0.1859], ["N", 0.6667, 0.8333, 0.1859], ["N", 0.5, 0.0, 0.1859], ["N", 0.6667, 0.3333, 0.1859], ["N", 0.8333, 0.6667, 0.1859], ["N", 0.8333, 0.1667, 0.1859], ["Ga", 0.0, 0.5, 0.229], ["Ga", 0.1667, 0.8333, 0.229], ["Ga", 0.0, 0.0, 0.229], ["Ga", 0.1667, 0.3333, 0.229], ["Ga", 0.3333, 0.6667, 0.229], ["Ga", 0.3333, 0.1667, 0.229], ["Ga", 0.5, 0.5, 0.229], ["Ga", 0.6667, 0.8333, 0.229], ["Ga", 0.5, 0.0, 0.229], ["Ga", 0.6667, 0.3333, 0.229], ["Ga", 0.8333, 0.6667, 0.229], ["Ga", 0.8333, 0.1667, 0.229], ["N", 0.1667, 0.6667, 0.2431], ["N", 0.3333, 1.0, 0.2431], ["N", 0.1667, 0.1667, 0.2431], ["N", 0.3333, 0.5, 0.2431], ["N", 0.5, 0.8333, 0.2431], ["N", 0.5, 0.3333, 0.2431], ["N", 0.6667, 0.6667, 0.2431], ["N", 0.8333, 1.0, 0.2431], ["N", 0.6667, 0.1667, 0.2431], ["N", 0.8333, 0.5, 0.2431], ["N", 0.0, 0.8333, 0.2431], ["N", 1.0, 0.3333, 0.2431], ["H", 0.3333, 1.0, 0.2656], ["H", 0.1667, 0.1667, 0.2656], ["H", 0.3333, 0.5, 0.2656], ["H", 0.5, 0.8333, 0.2656], ["H", 0.6667, 0.6667, 0.2656], ["H", 0.6667, 0.1667, 0.2656], ["H", 0.8333, 0.5, 0.2656], ["H", 0.0, 0.8333, 0.2656], ["H", 1.0, 0.3333, 0.2656], ["O", 0.1632, 0.8464, 0.6565], ["Zr", 0.027, 0.1844, 0.8083], ["O", 0.24, 0.2342, 0.883], ["O", 0.7354, 0.3659, 0.9069], ["O", 0.4541, 0.0679, 0.8138], ["O", 0.404, 0.8349, 0.7593], ["O", 0.2309, 0.6568, 0.7978], ["O", 0.9782, 0.9859, 0.66], ["O", 0.1688, 0.1875, 0.777], ["O", 0.1085, 0.3922, 0.8146], ["O", 0.5069, 0.9777, 0.7112], ["O", 0.8431, 0.6567, 0.958], ["O", 0.6096, 0.6179, 0.9035], ["Zr", 0.0251, 0.8132, 0.9299], ["O", 0.2281, 0.0442, 0.8423], ["Zr", 0.6774, 0.4972, 0.9316], ["O", 0.4016, 0.1911, 0.7598], ["O", 0.6952, 0.2382, 0.7026], ["Zr", 0.7164, 0.8796, 0.8034], ["O", 0.1604, 0.3224, 0.6596], ["O", 0.1787, 0.7824, 0.9065], ["Zr", 0.2518, 0.2136, 0.9304], ["O", 0.0363, 0.2016, 0.9238], ["O", 0.3554, 0.7008, 0.9601], ["Zr", 0.8531, 0.8916, 0.6925], ["Zr", 0.171, 0.0447, 0.7442], ["Zr", 0.6135, 0.9563, 0.7471], ["O", 0.6106, 0.9836, 0.7934], ["O", 0.7684, 0.6897, 0.6867], ["O", 0.8199, 0.1011, 0.8194], ["O", 0.0564, 0.4937, 0.7564], ["Zr", 0.6541, 0.179, 0.9323], ["Zr", 0.8926, 0.4822, 0.8752], ["O", 0.4926, 0.7301, 0.8108], ["Al", 0.1111, 0.0528, 0.8708], ["O", 0.2997, 0.0245, 0.7133], ["O", 0.6311, 0.0962, 0.8531], ["Zr", 0.1325, 0.3232, 0.7444], ["O", 0.312, 0.5479, 0.8579], ["Zr", 0.696, 0.4864, 0.6918], ["O", 0.5418, 0.5427, 0.96], ["Zr", 0.2387, 0.6674, 0.876], ["O", 0.9534, 0.2127, 0.7675], ["Zr", 0.4036, 0.4225, 0.8781], ["O", 0.9295, 0.9415, 0.8021], ["O", 0.2147, 0.7165, 0.7094], ["Zr", 0.3305, 0.5188, 0.8134], ["Zr", 0.6841, 0.1991, 0.8088], ["O", 0.1994, 0.968, 0.7848], ["Zr", 0.6736, 0.0607, 0.6799], ["O", 0.9773, 0.6787, 0.7992], ["Zr", 0.442, 0.0723, 0.8627], ["O", 0.7812, 0.5558, 0.8512], ["O", 0.975, 0.8586, 0.8588], ["Zr", 0.8477, 0.341, 0.7398], ["O", 0.0688, 0.6149, 0.8492], ["O", 0.3346, 0.711, 0.6597], ["O", 0.4662, 0.0542, 0.9072], ["O", 0.6655, 0.844, 0.9562], ["Al", 0.0071, 0.3184, 0.6737], ["O", 0.0014, 0.1177, 0.855], ["O", 0.5005, 0.2818, 0.8603], ["O", 0.2487, 0.5031, 0.7114], ["Zr", 0.3141, 0.8913, 0.6831], ["Zr", 0.495, 0.6692, 0.9339], ["O", 0.8699, 0.6502, 0.9035], ["Zr", 0.7665, 0.7211, 0.8711], ["O", 0.8531, 0.1965, 0.6562], ["O", 0.5081, 0.0171, 0.9608], ["O", 0.7186, 0.4128, 0.6551], ["O", 0.9897, 0.9307, 0.726], ["Zr", 0.3487, 0.8674, 0.9344], ["O", 0.9792, 0.3025, 0.7117], ["O", 0.6494, 0.1638, 0.7567], ["Zr", 0.5046, 0.1691, 0.726], ["O", 0.4886, 0.4863, 0.6615], ["Zr", 0.401, 0.8508, 0.8064], ["O", 0.688, 0.8955, 0.6602], ["O", 0.7101, 0.8499, 0.8488], ["O", 0.3268, 0.3376, 0.8224], ["O", 0.7596, 0.1104, 0.9059], ["Zr", 0.0486, 0.8625, 0.8162], ["Al", 0.2082, 0.5909, 0.6836], ["O", 0.2202, 0.3383, 0.9623], ["O", 0.4597, 0.3522, 0.9167], ["O", 0.5858, 0.3287, 0.8059], ["Zr", 0.0062, 0.5148, 0.8063], ["O", 0.0357, 0.4755, 0.9612], ["Zr", 0.8527, 0.0224, 0.9361], ["O", 0.3027, 0.4916, 0.7668], ["O", 0.3303, 0.1786, 0.6579], ["O", 0.0635, 0.4905, 0.8973], ["O", 0.6793, 0.8288, 0.7615], ["O", 0.3424, 0.8499, 0.8503], ["Zr", 0.2547, 0.6362, 0.7486], ["O", 0.7566, 0.9991, 0.7129], ["O", 0.8325, 0.3669, 0.7852], ["O", 0.9779, 0.96, 0.9586], ["Zr", 0.1153, 0.4072, 0.9322], ["O", 0.0518, 0.4912, 0.6616], ["O", 0.4215, 0.7742, 0.9061], ["Zr", 0.796, 0.047, 0.8659], ["O", 0.8445, 0.3566, 0.8402], ["O", 0.8223, 0.9108, 0.8993], ["Al", 0.6143, 0.4288, 0.8374], ["O", 0.3145, 0.1334, 0.9603], ["O", 0.3177, 0.4934, 0.9144], ["Zr", 0.3327, 0.3205, 0.6823], ["O", 0.1258, 0.0035, 0.9088], ["O", 0.556, 0.5481, 0.846], ["O", 0.1695, 0.8289, 0.9606], ["O", 0.8158, 0.4891, 0.7251], ["O", 0.801, 0.1565, 0.9603], ["O", 0.2023, 0.2214, 0.719], ["Zr", 0.3564, 0.1848, 0.8028], ["O", 0.659, 0.3361, 0.9602], ["O", 0.5036, 0.3399, 0.708], ["O", 0.4932, 0.0124, 0.6563]]}, "structure_after_r2scan": {"lattice_angstrom": [[9.567, 5.524, 0.0], [-9.567, 5.524, 0.0], [0.0, 0.0, 45.36]], "sites_fractional": [["Ga", 0.0072, 0.5032, 0.6204], ["Ga", 0.1632, 0.8345, 0.617], ["Ga", 0.0003, 0.0032, 0.6187], ["Ga", 0.1683, 0.333, 0.6176], ["Ga", 0.336, 0.6727, 0.6193], ["Ga", 0.3336, 0.1675, 0.6173], ["Ga", 0.5019, 0.5007, 0.621], ["Ga", 0.6682, 0.8387, 0.619], ["Ga", 0.4968, 0.001, 0.6156], ["Ga", 0.6704, 0.3376, 0.6169], ["Ga", 0.8323, 0.6714, 0.6224], ["Ga", 0.8353, 0.1683, 0.6148], ["N", 0.1678, 0.6679, 0.6044], ["N", 0.3309, 0.0012, 0.6031], ["N", 0.1661, 0.1671, 0.6037], ["N", 0.336, 0.5033, 0.606], ["N", 0.5012, 0.8349, 0.6038], ["N", 0.5021, 0.3363, 0.6042], ["N", 0.6662, 0.6683, 0.6062], ["N", 0.8346, 0.0017, 0.6031], ["N", 0.667, 0.1688, 0.6035], ["N", 0.8421, 0.5091, 0.6061], ["N", 0.995, 0.8337, 0.605], ["N", 0.0034, 0.3376, 0.6039], ["Ga", 0.1667, 0.6663, 0.5616], ["Ga", 0.3327, 0.0003, 0.5606], ["Ga", 0.1661, 0.1663, 0.5611], ["Ga", 0.3345, 0.5009, 0.5622], ["Ga", 0.5002, 0.8328, 0.5612], ["Ga", 0.5, 0.3342, 0.5614], ["Ga", 0.6669, 0.6666, 0.5625], ["Ga", 0.8335, 0.9994, 0.5608], ["Ga", 0.6664, 0.1671, 0.5606], ["Ga", 0.836, 0.5031, 0.5623], ["Ga", 0.9981, 0.8327, 0.5618], ["Ga", 0.0012, 0.3349, 0.561], ["N", 0.0, 0.5, 0.5472], ["N", 0.1667, 0.8333, 0.5472], ["N", 0.0, 0.0, 0.5472], ["N", 0.1667, 0.3333, 0.5472], ["N", 0.3333, 0.6667, 0.5472], ["N", 0.3333, 0.1667, 0.5472], ["N", 0.5, 0.5, 0.5472], ["N", 0.6667, 0.8333, 0.5472], ["N", 0.5, 0.0, 0.5472], ["N", 0.6667, 0.3333, 0.5472], ["N", 0.8333, 0.6667, 0.5472], ["N", 0.8333, 0.1667, 0.5472], ["Ga", 0.0, 0.5, 0.504], ["Ga", 0.1667, 0.8333, 0.504], ["Ga", 0.0, 0.0, 0.504], ["Ga", 0.1667, 0.3333, 0.504], ["Ga", 0.3333, 0.6667, 0.504], ["Ga", 0.3333, 0.1667, 0.504], ["Ga", 0.5, 0.5, 0.504], ["Ga", 0.6667, 0.8333, 0.504], ["Ga", 0.5, 0.0, 0.504], ["Ga", 0.6667, 0.3333, 0.504], ["Ga", 0.8333, 0.6667, 0.504], ["Ga", 0.8333, 0.1667, 0.504], ["N", 0.1667, 0.6667, 0.4899], ["N", 0.3333, 1.0, 0.4899], ["N", 0.1667, 0.1667, 0.4899], ["N", 0.3333, 0.5, 0.4899], ["N", 0.5, 0.8333, 0.4899], ["N", 0.5, 0.3333, 0.4899], ["N", 0.6667, 0.6667, 0.4899], ["N", 0.8333, 1.0, 0.4899], ["N", 0.6667, 0.1667, 0.4899], ["N", 0.8333, 0.5, 0.4899], ["N", 0.0, 0.8333, 0.4899], ["N", 1.0, 0.3333, 0.4899], ["Ga", 0.1667, 0.6667, 0.4468], ["Ga", 0.3333, 1.0, 0.4468], ["Ga", 0.1667, 0.1667, 0.4468], ["Ga", 0.3333, 0.5, 0.4468], ["Ga", 0.5, 0.8333, 0.4468], ["Ga", 0.5, 0.3333, 0.4468], ["Ga", 0.6667, 0.6667, 0.4468], ["Ga", 0.8333, 1.0, 0.4468], ["Ga", 0.6667, 0.1667, 0.4468], ["Ga", 0.8333, 0.5, 0.4468], ["Ga", 0.0, 0.8333, 0.4468], ["Ga", 1.0, 0.3333, 0.4468], ["N", 0.0, 0.5, 0.4327], ["N", 0.1667, 0.8333, 0.4327], ["N", 0.0, 0.0, 0.4327], ["N", 0.1667, 0.3333, 0.4327], ["N", 0.3333, 0.6667, 0.4327], ["N", 0.3333, 0.1667, 0.4327], ["N", 0.5, 0.5, 0.4327], ["N", 0.6667, 0.8333, 0.4327], ["N", 0.5, 0.0, 0.4327], ["N", 0.6667, 0.3333, 0.4327], ["N", 0.8333, 0.6667, 0.4327], ["N", 0.8333, 0.1667, 0.4327], ["Ga", 0.0, 0.5, 0.3895], ["Ga", 0.1667, 0.8333, 0.3895], ["Ga", 0.0, 0.0, 0.3895], ["Ga", 0.1667, 0.3333, 0.3895], ["Ga", 0.3333, 0.6667, 0.3895], ["Ga", 0.3333, 0.1667, 0.3895], ["Ga", 0.5, 0.5, 0.3895], ["Ga", 0.6667, 0.8333, 0.3895], ["Ga", 0.5, 0.0, 0.3895], ["Ga", 0.6667, 0.3333, 0.3895], ["Ga", 0.8333, 0.6667, 0.3895], ["Ga", 0.8333, 0.1667, 0.3895], ["N", 0.1667, 0.6667, 0.3754], ["N", 0.3333, 1.0, 0.3754], ["N", 0.1667, 0.1667, 0.3754], ["N", 0.3333, 0.5, 0.3754], ["N", 0.5, 0.8333, 0.3754], ["N", 0.5, 0.3333, 0.3754], ["N", 0.6667, 0.6667, 0.3754], ["N", 0.8333, 1.0, 0.3754], ["N", 0.6667, 0.1667, 0.3754], ["N", 0.8333, 0.5, 0.3754], ["N", 0.0, 0.8333, 0.3754], ["N", 1.0, 0.3333, 0.3754], ["H", 0.3333, 1.0, 0.3529], ["H", 0.1667, 0.1667, 0.3529], ["H", 0.3333, 0.5, 0.3529], ["H", 0.5, 0.8333, 0.3529], ["H", 0.6667, 0.6667, 0.3529], ["H", 0.6667, 0.1667, 0.3529], ["H", 0.8333, 0.5, 0.3529], ["H", 0.0, 0.8333, 0.3529], ["H", 1.0, 0.3333, 0.3529], ["Ga", 0.0019, 0.4953, 0.9994], ["Ga", 0.1654, 0.8311, 0.0017], ["Ga", 0.9982, 0.9933, 0.9995], ["Ga", 0.1687, 0.3284, 0.0013], ["Ga", 0.3322, 0.6683, 0.0009], ["Ga", 0.33, 0.1599, 0.0001], ["Ga", 0.5005, 0.5014, 0.9999], ["Ga", 0.6641, 0.831, 0.9982], ["Ga", 0.5006, 0.9999, 0.0012], ["Ga", 0.6634, 0.3323, 0.0007], ["Ga", 0.8322, 0.6632, 0.9988], ["Ga", 0.8289, 0.1672, 0.0005], ["N", 0.1649, 0.6639, 0.0146], ["N", 0.333, 0.9962, 0.0151], ["N", 0.1632, 0.1591, 0.0147], ["N", 0.3339, 0.5013, 0.014], ["N", 0.5018, 0.8336, 0.0144], ["N", 0.4956, 0.332, 0.0137], ["N", 0.6687, 0.6681, 0.0138], ["N", 0.8315, 0.9984, 0.0127], ["N", 0.6645, 0.1676, 0.015], ["N", 0.8344, 0.4973, 0.0134], ["N", 0.9974, 0.8285, 0.0143], ["N", 0.9999, 0.3279, 0.0144], ["Ga", 0.1663, 0.6661, 0.0574], ["Ga", 0.3334, 0.9997, 0.0576], ["Ga", 0.166, 0.1652, 0.0573], ["Ga", 0.3338, 0.5005, 0.0571], ["Ga", 0.5009, 0.8336, 0.0572], ["Ga", 0.4991, 0.3332, 0.057], ["Ga", 0.6675, 0.6675, 0.0568], ["Ga", 0.833, 0.9996, 0.0564], ["Ga", 0.6665, 0.167, 0.0576], ["Ga", 0.834, 0.5001, 0.0567], ["Ga", 0.9992, 0.8326, 0.0572], ["Ga", 0.9999, 0.3326, 0.0572], ["N", 0.0, 0.5, 0.0714], ["N", 0.1667, 0.8333, 0.0714], ["N", 0.0, 0.0, 0.0714], ["N", 0.1667, 0.3333, 0.0714], ["N", 0.3333, 0.6667, 0.0714], ["N", 0.3333, 0.1667, 0.0714], ["N", 0.5, 0.5, 0.0714], ["N", 0.6667, 0.8333, 0.0714], ["N", 0.5, 0.0, 0.0714], ["N", 0.6667, 0.3333, 0.0714], ["N", 0.8333, 0.6667, 0.0714], ["N", 0.8333, 0.1667, 0.0714], ["Ga", 0.0, 0.5, 0.1145], ["Ga", 0.1667, 0.8333, 0.1145], ["Ga", 0.0, 0.0, 0.1145], ["Ga", 0.1667, 0.3333, 0.1145], ["Ga", 0.3333, 0.6667, 0.1145], ["Ga", 0.3333, 0.1667, 0.1145], ["Ga", 0.5, 0.5, 0.1145], ["Ga", 0.6667, 0.8333, 0.1145], ["Ga", 0.5, 0.0, 0.1145], ["Ga", 0.6667, 0.3333, 0.1145], ["Ga", 0.8333, 0.6667, 0.1145], ["Ga", 0.8333, 0.1667, 0.1145], ["N", 0.1667, 0.6667, 0.1286], ["N", 0.3333, 1.0, 0.1286], ["N", 0.1667, 0.1667, 0.1286], ["N", 0.3333, 0.5, 0.1286], ["N", 0.5, 0.8333, 0.1286], ["N", 0.5, 0.3333, 0.1286], ["N", 0.6667, 0.6667, 0.1286], ["N", 0.8333, 1.0, 0.1286], ["N", 0.6667, 0.1667, 0.1286], ["N", 0.8333, 0.5, 0.1286], ["N", 0.0, 0.8333, 0.1286], ["N", 1.0, 0.3333, 0.1286], ["Ga", 0.1667, 0.6667, 0.1718], ["Ga", 0.3333, 1.0, 0.1718], ["Ga", 0.1667, 0.1667, 0.1718], ["Ga", 0.3333, 0.5, 0.1718], ["Ga", 0.5, 0.8333, 0.1718], ["Ga", 0.5, 0.3333, 0.1718], ["Ga", 0.6667, 0.6667, 0.1718], ["Ga", 0.8333, 1.0, 0.1718], ["Ga", 0.6667, 0.1667, 0.1718], ["Ga", 0.8333, 0.5, 0.1718], ["Ga", 0.0, 0.8333, 0.1718], ["Ga", 1.0, 0.3333, 0.1718], ["N", 0.0, 0.5, 0.1859], ["N", 0.1667, 0.8333, 0.1859], ["N", 0.0, 0.0, 0.1859], ["N", 0.1667, 0.3333, 0.1859], ["N", 0.3333, 0.6667, 0.1859], ["N", 0.3333, 0.1667, 0.1859], ["N", 0.5, 0.5, 0.1859], ["N", 0.6667, 0.8333, 0.1859], ["N", 0.5, 0.0, 0.1859], ["N", 0.6667, 0.3333, 0.1859], ["N", 0.8333, 0.6667, 0.1859], ["N", 0.8333, 0.1667, 0.1859], ["Ga", 0.0, 0.5, 0.229], ["Ga", 0.1667, 0.8333, 0.229], ["Ga", 0.0, 0.0, 0.229], ["Ga", 0.1667, 0.3333, 0.229], ["Ga", 0.3333, 0.6667, 0.229], ["Ga", 0.3333, 0.1667, 0.229], ["Ga", 0.5, 0.5, 0.229], ["Ga", 0.6667, 0.8333, 0.229], ["Ga", 0.5, 0.0, 0.229], ["Ga", 0.6667, 0.3333, 0.229], ["Ga", 0.8333, 0.6667, 0.229], ["Ga", 0.8333, 0.1667, 0.229], ["N", 0.1667, 0.6667, 0.2431], ["N", 0.3333, 1.0, 0.2431], ["N", 0.1667, 0.1667, 0.2431], ["N", 0.3333, 0.5, 0.2431], ["N", 0.5, 0.8333, 0.2431], ["N", 0.5, 0.3333, 0.2431], ["N", 0.6667, 0.6667, 0.2431], ["N", 0.8333, 1.0, 0.2431], ["N", 0.6667, 0.1667, 0.2431], ["N", 0.8333, 0.5, 0.2431], ["N", 0.0, 0.8333, 0.2431], ["N", 1.0, 0.3333, 0.2431], ["H", 0.3333, 1.0, 0.2656], ["H", 0.1667, 0.1667, 0.2656], ["H", 0.3333, 0.5, 0.2656], ["H", 0.5, 0.8333, 0.2656], ["H", 0.6667, 0.6667, 0.2656], ["H", 0.6667, 0.1667, 0.2656], ["H", 0.8333, 0.5, 0.2656], ["H", 0.0, 0.8333, 0.2656], ["H", 1.0, 0.3333, 0.2656], ["O", 0.1606, 0.834, 0.6567], ["Zr", 0.0212, 0.1717, 0.8076], ["O", 0.2254, 0.2217, 0.8837], ["O", 0.7164, 0.354, 0.906], ["O", 0.4367, 0.0456, 0.8127], ["O", 0.3986, 0.8125, 0.7589], ["O", 0.2162, 0.6399, 0.7971], ["O", 0.9826, 0.9978, 0.659], ["O", 0.1387, 0.1536, 0.7719], ["O", 0.085, 0.3759, 0.8148], ["O", 0.4991, 0.9568, 0.7107], ["O", 0.8325, 0.6503, 0.9579], ["O", 0.5879, 0.6016, 0.9016], ["Zr", 0.013, 0.8001, 0.9305], ["O", 0.2157, 0.0241, 0.8424], ["Zr", 0.6599, 0.4842, 0.9314], ["O", 0.3825, 0.1674, 0.7577], ["O", 0.6915, 0.2093, 0.7042], ["Zr", 0.7035, 0.862, 0.8037], ["O", 0.1585, 0.3211, 0.6592], ["O", 0.162, 0.7646, 0.907], ["Zr", 0.2316, 0.1952, 0.9312], ["O", 0.0201, 0.1893, 0.9221], ["O", 0.3509, 0.6988, 0.9603], ["Zr", 0.8507, 0.8731, 0.6863], ["Zr", 0.1542, 0.0189, 0.7411], ["Zr", 0.6073, 0.9398, 0.7466], ["O", 0.6008, 0.9669, 0.7932], ["O", 0.8028, 0.6778, 0.6653], ["O", 0.8111, 0.0908, 0.8196], ["O", 0.042, 0.4818, 0.7551], ["Zr", 0.6402, 0.169, 0.9313], ["Zr", 0.8708, 0.4736, 0.8739], ["O", 0.4793, 0.7094, 0.8107], ["Al", 0.1012, 0.0403, 0.8705], ["O", 0.2919, 0.0036, 0.712], ["O", 0.6172, 0.083, 0.8521], ["Zr", 0.1178, 0.2989, 0.7431], ["O", 0.2843, 0.5262, 0.8581], ["Zr", 0.6853, 0.4727, 0.6862], ["O", 0.5311, 0.5371, 0.9597], ["Zr", 0.2178, 0.6525, 0.8757], ["O", 0.9396, 0.2021, 0.7667], ["Zr", 0.3847, 0.4099, 0.8799], ["O", 0.9158, 0.9223, 0.8033], ["O", 0.2094, 0.6946, 0.7093], ["Zr", 0.3127, 0.4916, 0.8147], ["Zr", 0.6677, 0.1835, 0.8074], ["O", 0.1801, 0.9463, 0.7837], ["Zr", 0.6682, 0.0412, 0.6798], ["O", 0.957, 0.6599, 0.7983], ["Zr", 0.4259, 0.0552, 0.8616], ["O", 0.7399, 0.5422, 0.852], ["O", 0.9659, 0.8454, 0.8593], ["Zr", 0.8373, 0.3296, 0.7387], ["O", 0.0482, 0.6071, 0.8488], ["O", 0.3303, 0.6934, 0.6598], ["O", 0.4509, 0.0421, 0.9066], ["O", 0.6565, 0.8361, 0.9563], ["Al", 0.998, 0.3051, 0.6729], ["O", 0.9881, 0.1003, 0.8549], ["O", 0.4804, 0.2622, 0.8605], ["O", 0.246, 0.4826, 0.711], ["Zr", 0.3093, 0.8689, 0.683], ["Zr", 0.4831, 0.6632, 0.9332], ["O", 0.8554, 0.6379, 0.9036], ["Zr", 0.7656, 0.7232, 0.8733], ["O", 0.8453, 0.1807, 0.6557], ["O", 0.4994, 0.0087, 0.9603], ["O", 0.697, 0.362, 0.6564], ["O", 0.9758, 0.8988, 0.721], ["Zr", 0.3378, 0.8593, 0.934], ["O", 0.971, 0.2884, 0.7108], ["O", 0.6335, 0.1458, 0.7569], ["Zr", 0.4944, 0.1514, 0.725], ["O", 0.4982, 0.4806, 0.6621], ["Zr", 0.3899, 0.8297, 0.8061], ["O", 0.6851, 0.8753, 0.6588], ["O", 0.6957, 0.8358, 0.8495], ["O", 0.2572, 0.2804, 0.8179], ["O", 0.7402, 0.0924, 0.9058], ["Zr", 0.0351, 0.842, 0.8162], ["Al", 0.204, 0.5705, 0.6833], ["O", 0.1977, 0.3209, 0.9617], ["O", 0.4425, 0.3401, 0.918], ["O", 0.5589, 0.3052, 0.805], ["Zr", 0.9891, 0.498, 0.8053], ["O", 0.0299, 0.474, 0.9607], ["Zr", 0.8406, 0.0144, 0.9365], ["O", 0.2812, 0.464, 0.7675], ["O", 0.3211, 0.1753, 0.6571], ["O", 0.037, 0.4716, 0.896], ["O", 0.6686, 0.8111, 0.7619], ["O", 0.3276, 0.8305, 0.8498], ["Zr", 0.244, 0.6148, 0.749], ["O", 0.7468, 0.9679, 0.7113], ["O", 0.8141, 0.3543, 0.7835], ["O", 0.9737, 0.9594, 0.9586], ["Zr", 0.0959, 0.394, 0.9312], ["O", 0.0444, 0.4798, 0.6617], ["O", 0.4076, 0.7639, 0.9057], ["Zr", 0.784, 0.0371, 0.8652], ["O", 0.821, 0.3504, 0.8388], ["O", 0.811, 0.898, 0.9003], ["Al", 0.5835, 0.4052, 0.8364], ["O", 0.3043, 0.1239, 0.9608], ["O", 0.2997, 0.4864, 0.9149], ["Zr", 0.3268, 0.3131, 0.6827], ["O", 0.1136, 0.989, 0.9086], ["O", 0.4853, 0.4913, 0.8391], ["O", 0.1609, 0.823, 0.9607], ["O", 0.7977, 0.4715, 0.7205], ["O", 0.7947, 0.1542, 0.9598], ["O", 0.1889, 0.1978, 0.7164], ["Zr", 0.3326, 0.1568, 0.8005], ["O", 0.6488, 0.3289, 0.9599], ["O", 0.4992, 0.3236, 0.7062], ["O", 0.4885, 0.9958, 0.6562]]}, "definitions": "The barrier for holes is the channel's valence edge less the insulator's, and that for electrons is the insulator's conduction edge less the channel's. By our own rule, the glass's valence edge passes over one filled level for every 20 anions, which in oxides usually puts it 0.2 to 0.7 eV under the highest, and with nitrogen can put it further. Its conduction edge passes over up to as many empty levels that are spread over fewer than ten atoms.", "run_times": ["r²SCAN and HSE06 on the channel's crystal (4 atoms): 11 s on 16 vCPUs (Intel Xeon).", "melt, quench and vibrations of the glass with PET-MAD, 6 runs (103 atoms): 2,084 to 2,220 s each on 4 vCPUs (AMD EPYC).", "r²SCAN relaxation of the glass in the DFT code, 6 runs (103 atoms): 127 to 911 s each on 16 vCPUs (AMD EPYC, Intel Xeon).", "levels of the glass in the DFT code, once with HSE06 and twice with dielectric-dependent PBE0, 6 runs (103 atoms): 203 to 425 s each on 16 vCPUs (AMD EPYC, Intel Xeon).", "melt and quench of the insulator on the channel with PET-MAD, 10 runs (286 atoms): 629 to 1,552 s each on 16 vCPUs (AMD EPYC, Intel Xeon).", "r²SCAN relaxation of the stack in the DFT code, 10 runs (376 atoms): 419 to 1,064 s each on 16 vCPUs (AMD EPYC, Intel Xeon)."]}